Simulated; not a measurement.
{"formula": "WO3", "space_group": "P2_1/c", "property": "the gap in a hybrid that is tuned to an exact condition in this crystal", "method": {"name": "an optimally tuned hybrid, starting from the crystal as relaxed in r²SCAN", "program": "Our DFT code; Quantum ESPRESSO 7.5 and the patched development version 8.0dev_s227 for the tuning; Wannier90 4.0.3", "run_in": "an optimally tuned hybrid with spin–orbit coupling", "in_general": "It is a PBE-based variant of Wing et al.'s hybrid (arXiv:2012.03278). Exact exchange has a share 1/ε∞ at long range. At short range it is tuned until removing an electron from a valence Wannier function costs its level's depth. Elements beyond Ni bring spin–orbit coupling. On 16 simple solids' measured cells, ours missed measured gaps by 0.13 eV on average, 0.4 at worst, allowing for omitted zero-point motion. Quantum ESPRESSO gives the energies, Wannier90 the function, pydefect the images' term and our DFT code the bands. Our own scripts find the share and the function's level and spread, and take spin–orbit coupling and off-mesh edges from a simpler hybrid.", "caveats": ["With r²SCAN's permittivity in place of a hybrid's, this version's gaps lay 0.1 eV under the published method's on average in 16 solids, and 0.3 eV under at most."]}, "notes": ["The crystal as relaxed in r²SCAN was calculated, with no atom moved, in a hybrid based on PBE whose share of exact exchange changes smoothly with the distance between electrons, from one value to another, and is half-way at 1.3 Å. That distance, set by a range parameter of 0.2 per bohr, is held fixed. Quantum ESPRESSO and Wannier90 tuned the share, and our DFT code gave the bands.", "The share at short range was tuned on a Wannier function of the topmost isolated valence bands (9 per formula unit), the one whose mean level was highest in a first trial. Its centre is at O, and its spread is 1.14 Å².", "None of the solids behind this hybrid's stated error has an element beyond Ba, so its error here may be larger."], "structure": {"cell": {"a": 7.341, "b": 7.554, "c": 10.603, "beta": 133.12}, "sites": [["W", "4e", 0.0331, 0.0301, 0.2807], ["W", "4e", 0.4688, 0.5255, 0.7168], ["O", "4e", 0.0229, 0.2406, 0.7353], ["O", "4e", 0.2134, 0.0106, 0.9951], ["O", "4e", 0.2238, 0.0355, 0.5055], ["O", "4e", 0.2787, 0.5339, 0.2787], ["O", "4e", 0.2801, 0.5336, 0.7807], ["O", "4e", 0.5026, 0.7405, 0.2206]], "relaxed_in": "r²SCAN", "starting_structure": "a measured one from the Crystallography Open Database"}, "values": {"band_gap_by_the_optimally_tuned_hybrid_in_eV": 3.21, "excess_of_the_least_direct_gap_over_the_band_gap_by_the_optimally_tuned_hybrid_in_eV": 0, "tuned_share_of_exact_exchange_at_short_range_in_%": 22.2, "spread_of_the_Wannier_function_that_it's_tuned_on_in_Å²": 1.14}, "notes_on_the_results": {"notes": ["At long range the share is 18.8%, the inverse of the electronic permittivity, which by perturbation theory in r²SCAN is 5.32, the mean of the principal values 4.67, 5.16 and 6.14.", "In exact theory, taking an electron out of the highest filled level costs just that level's depth. A solid's bands are too spread out to show whether a hybrid obeys this, so it is asked of the function. In a cell of 64 atoms, with 0.41 eV added for the hole's periodic images, taking the electron out cost 0.01 eV more than the depth at a share of 22%, and 0.24 eV less than the depth at a share of 28%. A straight line through those gives the tuned share, 22.2%. An error of a tenth in the images' term would move that by 1.0 points.", "Band gap in the tuned hybrid, with spin–orbit coupling: 3.21 eV, direct, at Γ. Without the coupling the band gap is 3.29 eV. The change that the coupling makes was found on a coarser k-mesh."]}, "run_times": {"this_calculation": ["Our DFT code, r²SCAN DFPT permittivity and Born charges with their ground state (32 atoms, 36 k-points, further k-points of its own for the field's response): 2.5 min on 16 vCPUs (AMD EPYC).", "pydefect, image-charge correction: 3 s on 4 vCPUs (AMD EPYC).", "Our DFT code, PBE-based global hybrid single point with band energies, 2 runs (32 atoms): 3.2 min (12 k-points, bands at 5 k-points) and 3.3 min (3×3×3 k-mesh, bands at 6 k-points) on 16 vCPUs.", "Our DFT code, range-separated hybrid single point, 2 runs (32 atoms): 44 s (12 k-points) and 1.9 min (3×3×3 k-mesh) on 16 vCPUs (AMD EPYC).", "Our DFT code, r²SCAN+SOC single point with band energies (32 atoms, 3×3×3 k-mesh, with a search for the band edges over many further k-points): 23 s on 16 vCPUs (AMD EPYC).", "Our DFT code, PBE-based global hybrid+SOC single point (32 atoms, 12 k-points): 5.7 min on 32 vCPUs (Intel Xeon)."]}}